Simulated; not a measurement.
{"subject": "Segregation of W in place of Ni to the coincidence interface of NiAl(110) with N-terminated wurtzite AlN(000-1)", "series": ["Guests in place of Ni at the coincidence interface of NiAl(110) with N-terminated wurtzite AlN(000-1), in which the guest changes", "W in place of Ni at the interfaces of NiAl (CsCl type), in which the other material or the faces that meet changes"], "method": "Plane-wave PAW r²SCAN, at a cutoff of 510 eV, with no spin–orbit coupling, zero-point energy or entropy. The periodic cell has 196 sites and one guest for every 0.93 nm² of the interface, 8.1 Å from its images. Its size is fixed, and its second interface, whose atoms are held, is 14.2 Å away across the NiAl. The learned potential PET-MAD proposed forms at the interface from 66 starts. r²SCAN relaxed 8 of those forms, mostly the likeliest to be lowest. The perfect crystal, in a cell of 128 sites, was searched likewise. Throughout, the perfect crystal included, the guest replaces one Ni atom. It may prefer another sort of site, which isn't compared here. A guest beside a vacancy wasn't tried, and a large one may lie lower there. Nor was it tried on the sites of the AlN or inside that, where it may lie lower. Relaxations ran to 0.015 eV/Å, looser than the program's default, on 4 k-points with a Gaussian smearing of 0.25 eV. Each energy is a single point on 26 k-points, at a smearing of 0.15 eV, with a search for lower electronic states, extrapolated to no smearing. In those the program solves a few k-points and interpolates to the rest, which isn't its default, and the search's trials take a coarser mesh. The other cells' meshes are about as dense. The other methods are such single points on r²SCAN's lowest structures, scaled to their own volume of NiAl: PBEsol (480 eV, lengths × 0.9993) and RPBE (480 eV, lengths × 1.0186). Neighbours are an element's atoms up to 1.25 times as far as its nearest. A Bader charge is left out where the program warned that the basins are ill-defined. A segregation energy is a form's energy less that of the guest's lowest form in the perfect crystal, so a negative one means that the interface binds it. The perfect crystal's lowest form was also relaxed in r²SCAN in a cell of 432 sites. That changes its lowest energy by -0.12 eV in r²SCAN, and the segregation energies count from there. PBEsol and RPBE take r²SCAN's change. Whether the guest would dissolve or precipitate isn't tested.", "known_errors": "In our tests on 6 cases at interfaces, twice the area moved the lowest segregation energy by 0.04 eV on average (8% of the mean size, and at most 0.11 eV), and the change in the work of separation by 0.07 eV on average (8% of the mean size, and at most 0.18 eV). Harder searches on other potentials found a form over 0.05 eV lower, in the bulk or at the interface, in none of 20 random cases, and on the faces in 4 of 20. None of those tests had a compound wire or SiO2. ", "lab_check": "Too few measurements could be compared to pass or fail our segregation energies at interfaces. Against the only one, a loosely measured enthalpy at Al's interface with Al₂O₃, r²SCAN bound the guest too weakly, by 57% of the measured size.", "clean_interface": {"method": "r²SCAN", "surface_cells_of_wire_and_partner": [8, 11], "angle_between_their_shortest_lattice_vectors_deg": 12.4, "wire_strain_percent": 0, "partner_principal_strains_percent": [3.7, -2.7], "wire_thickness_A": 14.2, "partner_thickness_A": 10.3, "wire_atoms_in_a_full_layer": 16, "wire_atoms_added_at_the_interface": -4, "wires_outer_layers": [{"atoms": 12, "spacing_from_the_partners_first_layer_A": 1.84}], "pairs_across_the_interface": {"Al-Al": {"shortest_A": 2.65, "within_2.9_A": {"pairs_per_nm2": 6.5, "mean_A": 2.77}}, "Al-N": {"shortest_A": 1.88, "within_2.3_A": {"pairs_per_nm2": 7.5, "mean_A": 1.94}}, "Ni-Al": {"shortest_A": 2.72, "within_2.94_A": {"pairs_per_nm2": 5.4, "mean_A": 2.83}}, "Ni-N": {"shortest_A": 1.98, "within_2.34_A": {"pairs_per_nm2": 5.4, "mean_A": 2.03}}}, "work_of_separation_J_m2": 3.96, "parted_face": "The faces keep the interface's own arrangement or number of atoms, so they aren't both perfect.", "work_of_adhesion_against_a_perfect_face_J_m2": 3.44, "work_of_parting_one_layer_within_the_wire_J_m2": 3.42, "found_by": "learned potentials' searches over translations and the number of the wire's formula units, with the lowest forms relaxed in r²SCAN. The orientation and termination were chosen, and the interface was kept sharp.", "antisites": "The clean interface already has Ni on a site of the crystal's Al (2.8 Å from the plane). Sites here are named by their atoms in the clean cell. So a guest or vacancy in such an atom's place is really on the other sublattice, and its binding includes that antisite's removal, while the other element in its place restores the crystal's order."}, "in_the_perfect_crystal": [{"form": "in place of Ni", "r²SCAN": {"site_without_the_guest": {"neighbours": "8 Al at a mean 2.48 Å and 6 Ni at a mean 2.86 Å", "Voronoi_volume_A3": 11.7}, "guest_to_neighbours_A": {"Al": [2.56, 2.56, 2.56, 2.56, 2.56, 2.56, 2.56, 2.56], "Ni": [2.89, 2.89, 2.89, 2.89, 2.9, 2.9]}, "guest_Voronoi_volume_A3": 12.7, "largest_move_of_the_host_A": 0.08, "guest_Bader_charge_e": -3.29}}], "at_the_interface": [{"form": "in place of Ni, 2.8 Å from the plane", "such_places_per_nm2": 1.08, "r²SCAN": {"site_without_the_guest": {"neighbours": "5 Al at a mean 2.64 Å and 7 Ni at a mean 2.49 Å", "Voronoi_volume_A3": 11.6}, "guest_to_neighbours_A": {"Ni": [2.4, 2.44, 2.48, 2.49, 2.51, 2.53, 2.54], "Al": [2.62, 2.72, 2.79, 2.86, 2.92, 2.94]}, "guest_Voronoi_volume_A3": 12.3, "largest_move_of_the_host_A": 0.18, "guest_Bader_charge_e": 0.05, "segregation_energy_eV": -1.12}}, {"form": "in place of Ni, 2.8 Å from the plane", "such_places_per_nm2": 1.08, "r²SCAN": {"site_without_the_guest": {"neighbours": "7 Al at a mean 2.53 Å and 7 Ni at a mean 2.77 Å", "Voronoi_volume_A3": 12.0}, "guest_to_neighbours_A": {"Ni": [2.45, 2.47, 2.57, 2.84, 2.9, 3.01], "Al": [2.59, 2.62, 2.65, 2.66, 2.68, 2.68, 2.71]}, "guest_Voronoi_volume_A3": 12.9, "largest_move_of_the_host_A": 0.21, "guest_Bader_charge_e": -1.51, "segregation_energy_eV": -0.99}}, {"form": "in place of Ni, 2.7 Å from the plane", "such_places_per_nm2": 1.08, "r²SCAN": {"site_without_the_guest": {"neighbours": "7 Al at a mean 2.49 Å and 7 Ni at a mean 2.83 Å", "Voronoi_volume_A3": 12.0}, "guest_to_neighbours_A": {"Ni": [2.48, 2.71, 2.83, 2.83, 2.84, 3.0, 3.02], "Al": [2.52, 2.54, 2.57, 2.63, 2.64, 2.64, 2.67]}, "guest_Voronoi_volume_A3": 12.9, "largest_move_of_the_host_A": 0.15, "segregation_energy_eV": -0.88}}, {"form": "in place of Ni, 2.8 Å from the plane", "such_places_per_nm2": 1.08, "r²SCAN": {"site_without_the_guest": {"neighbours": "8 Al at a mean 2.50 Å and 6 Ni at a mean 2.87 Å", "Voronoi_volume_A3": 11.9}, "guest_to_neighbours_A": {"Al": [2.48, 2.54, 2.58, 2.6, 2.6, 2.61, 2.61, 2.62], "Ni": [2.61, 2.86, 2.89, 2.91, 3.0, 3.0]}, "guest_Voronoi_volume_A3": 12.8, "largest_move_of_the_host_A": 0.18, "guest_Bader_charge_e": -3.06, "segregation_energy_eV": -0.62}}, {"form": "in place of Ni, 2.8 Å from the plane", "such_places_per_nm2": 1.08, "r²SCAN": {"site_without_the_guest": {"neighbours": "8 Al at a mean 2.53 Å and 6 Ni at a mean 2.84 Å", "Voronoi_volume_A3": 12.1}, "guest_to_neighbours_A": {"Ni": [2.54, 2.66, 2.93, 2.97, 2.98, 3.03], "Al": [2.56, 2.58, 2.59, 2.63, 2.64, 2.65, 2.68, 2.68]}, "guest_Voronoi_volume_A3": 13.1, "largest_move_of_the_host_A": 0.21, "guest_Bader_charge_e": -2.43, "segregation_energy_eV": -0.52}}, {"form": "in place of Ni, 2.9 Å from the plane", "such_places_per_nm2": 1.08, "r²SCAN": {"site_without_the_guest": {"neighbours": "8 Al at a mean 2.49 Å and 5 Ni at a mean 2.80 Å", "Voronoi_volume_A3": 11.7}, "guest_to_neighbours_A": {"Al": [2.49, 2.55, 2.56, 2.57, 2.57, 2.58, 2.61, 2.64], "Ni": [2.54, 2.82, 2.89, 2.9, 2.99]}, "guest_Voronoi_volume_A3": 12.7, "largest_move_of_the_host_A": 0.16, "guest_Bader_charge_e": -3.47, "segregation_energy_eV": -0.23}}, {"form": "in place of Ni, 1.0 Å from the plane (the tightest site)", "such_places_per_nm2": 1.08, "r²SCAN": {"site_without_the_guest": {"neighbours": "1 N at a mean 2.06 Å, 6 Al at a mean 2.52 Å and 3 Ni at a mean 2.63 Å", "Voronoi_volume_A3": 11.6}, "guest_to_neighbours_A": {"N": [2.04], "Ni": [2.49, 2.52, 2.95, 3.06], "Al": [2.5, 2.58, 2.6, 2.61, 2.85, 2.89, 3.1]}, "guest_Voronoi_volume_A3": 12.9, "largest_move_of_the_host_A": 0.52, "guest_Bader_charge_e": -1.14, "segregation_energy_eV": 0.0}}, {"form": "in place of Ni, 0.9 Å from the plane (the roomiest site)", "such_places_per_nm2": 1.08, "r²SCAN": {"site_without_the_guest": {"neighbours": "1 N at a mean 1.98 Å, 6 Al at a mean 2.64 Å and 3 Ni at a mean 2.83 Å", "Voronoi_volume_A3": 13.5}, "guest_to_neighbours_A": {"N": [1.99], "Al": [2.48, 2.64, 2.68, 2.8, 2.83, 2.87], "Ni": [2.65, 2.82, 2.95, 3.04]}, "guest_Voronoi_volume_A3": 14.5, "largest_move_of_the_host_A": 0.52, "guest_Bader_charge_e": -0.76, "segregation_energy_eV": 0.08}}], "lowest_form": {"segregation_energy_eV": {"r²SCAN": -1.12, "PBEsol": -1.06, "RPBE": -0.95}, "agreement": "The methods agree on the sign. In r²SCAN, PBEsol and RPBE the interface binds the guest. They span 0.17 eV, or 15% of the largest."}, "cohesion": {"method": "The cell is parted between its two materials by 13 Å of vacuum, with a dipole correction, and relaxed. The change in the work of separation is the guest's energy on the faces less that in its lowest form at the interface (Rice and Wang's measure), so a positive one strengthens it and a negative one embrittles it. This is ideal brittle parting, with no plasticity, and it matters only as far as the guest gathers there. r²SCAN relaxed 3 of the potential's forms on the faces. The two materials stay joined at the cell's second interface.", "lab_check": "This sort missed its lab check, of the sign of a guest's effect on adhesion. With the guest in the lowest form that counted on either face, r²SCAN (in some cases r²SCAN+rVV10) had the right sign in 12 of 13 cases where it lowers a measured adhesion, and in 6 of 11 where it raises one (3 of 11 before we found values on oxides' faces unsound, and stopped counting them). With the guest kept on the wire's face those were 9 of 13 and 9 of 11. Most of the measurements are loose, and a bare face can be far more reactive than a real one.", "doubts": ["Some of these results are doubtful; see the notes after them."], "with_the_guest_on_the_face_of_the_wire": {"form": "in place of Ni, 2.0 Å beneath the outermost plane of the face of NiAl", "r²SCAN": {"site_without_the_guest": {"neighbours": "7 Ni at a mean 2.51 Å and 6 Al at a mean 2.75 Å", "Voronoi_volume_A3": 12.5}, "guest_to_neighbours_A": {"Ni": [2.39, 2.46, 2.46, 2.53, 2.54, 2.55, 2.55], "Al": [2.75, 2.83, 2.85, 2.94, 2.96, 2.97]}, "guest_Voronoi_volume_A3": 13.4, "largest_move_of_the_host_A": 0.29, "guest_Bader_charge_e": 0.29, "change_in_work_function_eV": 0.02, "segregation_energy_eV": -1.6}, "change_in_work_of_separation_eV_per_guest": {"r²SCAN": -0.49, "PBEsol": -0.46, "RPBE": -0.34}, "at_this_coverage": {"r²SCAN": {"J_m2": -0.08, "percent_of_the_clean_work": -2.1}}, "agreement": "The methods agree on the sign. In r²SCAN, PBEsol and RPBE it lowers the work of this parting, which may not be the easiest. They span 0.15 eV, or 31% of the largest."}, "with_the_guest_on_the_face_of_the_other_material": "No form there counted, so there's no value, though that parting may be the easier one.", "notes_on_the_results": {"doubts": ["In r²SCAN, PBEsol and RPBE, on the faces, the cell without the guest is magnetic, and the guest can change its moments.", "The clean NiAl parts more easily within itself, so this isn't where the joint would break, and its own atoms may also gain by staying on the other face."]}}, "structure": {"about": "The lowest form at the interface, relaxed in r²SCAN, in Å, from the guest outwards. The interface is normal to z.", "cell": [[0.0, 8.099, 0.0], [-11.454, 0.0, 0.0], [0.233, -0.344, 24.457]], "atoms": "W 0.00 0.00 0.00; Ni -1.42 -0.33 1.91; Ni 1.47 -1.94 -0.25; Ni -1.49 0.10 -1.98; Ni -1.39 -2.07 0.09; Ni -1.39 2.08 0.11; Ni 1.42 0.08 -2.10; Ni 1.42 2.10 0.10; Al 0.11 1.63 2.05; Al 0.61 -1.82 1.92; Al 2.79 0.08 0.00; Al -0.06 -1.95 -2.10; Al -0.03 2.11 -2.01; Al -2.94 0.01 0.07; Al 0.08 -3.99 -0.03; Al -2.90 -1.94 -1.97; Al -2.83 1.98 2.06; Al -0.05 0.08 -4.07; Al 2.83 2.11 -2.04; Al -2.89 2.11 -1.97; Al 2.86 -1.95 -2.19; N 0.39 1.29 3.89; Al -3.03 -2.01 2.11; N 1.37 -1.77 3.67; Al 2.83 2.59 1.96; N -1.73 -1.00 3.86; Al 0.03 -0.52 4.35; Ni 4.08 0.47 1.95; Ni 4.18 -1.90 -0.18; Ni -1.18 -4.06 1.93; Ni -1.47 -3.95 -2.05; Ni 1.40 -3.96 -2.10; Ni 4.20 2.19 0.03; Ni 4.27 0.08 -2.06; Ni -1.50 -1.95 -4.07; Ni -4.33 0.08 -1.96; Ni 1.39 2.11 -4.04; Ni 1.39 -1.95 -4.14; Ni -1.49 2.12 -4.04; Ni -4.31 2.11 0.12; Al 2.84 -3.88 -0.12; Ni -4.47 -1.96 0.09; Al -2.84 -4.00 0.00; Ni -4.54 -0.07 1.96; Al -2.89 0.08 -4.03; Al 2.84 0.08 -4.09; N -2.72 1.97 3.94; Al 2.17 1.62 4.43; Al -0.99 2.44 4.48; N 3.53 0.46 3.84; Al -3.06 0.20 4.45; Al 3.17 -1.30 4.24; N -0.65 -3.95 3.84; N 2.54 3.34 3.69; Al -1.96 -2.77 4.45; Al 5.59 0.12 0.01; Al 1.12 -3.55 4.28; Al -0.04 -3.97 -4.07; Al 5.16 -1.96 1.93; Ni -4.24 -3.98 1.85; N -3.71 -3.15 3.75; Ni -4.31 -3.96 -2.00; N -4.78 -0.25 3.92; Ni 4.31 -4.00 -2.06; Ni -4.31 -1.94 -4.06; Ni 4.30 2.08 -4.03; Ni 1.41 0.07 -6.11; Ni -4.31 2.10 -4.04; Ni -1.47 0.07 -6.09; Ni 4.31 -1.95 -4.12; N 0.08 -0.57 6.26; Al -2.91 -3.97 -4.05; Al 2.86 -3.98 -4.09; Al -0.04 -1.95 -6.09; Al -5.74 -1.94 -2.05; Al -0.03 2.09 -6.06; N 4.64 -2.46 3.70; Al -5.74 2.10 -1.99; Al 5.70 2.21 2.00; Al -4.09 3.18 4.39; N -0.97 2.39 6.35; N 2.17 1.64 6.30; Al 5.64 -3.96 0.01; Al 5.27 0.89 4.42; Al 0.42 1.19 6.87; Al 2.85 2.10 -6.05; Al 2.85 -1.95 -6.10; Al -2.90 -1.95 -6.08; Al -5.73 0.08 -4.04; N -3.05 0.18 6.34; Al -2.90 2.10 -6.07; Al -5.10 -2.00 4.42; N 3.19 -1.32 6.19; Al -1.67 -1.01 6.87; N -2.00 -2.78 6.32; Al 1.46 -1.77 6.81; Al 4.26 3.89 4.31; N 1.13 -3.53 6.21; N 5.63 2.66 3.85; Ni 4.28 0.08 -6.07; Ni -4.32 0.08 -6.06; Ni 1.42 4.12 -6.08; Ni -1.48 4.12 -6.09; Al -2.72 1.94 6.89; Al 3.53 0.43 6.84; Al -0.61 -3.95 6.88; Al 2.50 3.40 6.84; Al -5.73 -3.98 -4.06; Al -0.01 0.06 -8.14; N -4.10 3.14 6.30; N 5.28 0.90 6.31; N -5.13 -2.05 6.30; Al -4.80 -0.28 6.88; Ni 1.44 2.09 -8.04; Ni -1.47 -1.96 -8.07; Ni 1.42 -1.98 -8.09; Ni -1.44 2.10 -8.06; N 4.23 3.86 6.22; Al -3.75 -3.21 6.90; Ni 4.29 4.13 -6.12; Ni -4.33 4.13 -6.11; Al 4.56 -2.49 6.83; Al -5.74 -1.95 -6.09; Al -5.75 2.10 -6.05; Al -2.89 0.08 -8.11; Al 2.83 0.06 -8.14; N 0.42 1.21 8.76; N -1.68 -1.00 8.76; N 1.45 -1.75 8.72; Al -0.01 4.12 -8.10; Al 5.60 2.67 6.84; Al 0.07 -0.56 9.31; Ni 4.27 2.08 -8.04; Ni -4.33 -1.93 -8.07; Ni 4.28 -1.93 -8.10; N -2.72 1.96 8.78; Ni -4.35 2.11 -8.07; N 3.53 0.46 8.75; Al 2.88 4.12 -8.14; Al -2.91 4.13 -8.13; N -0.62 -3.93 8.77; Al -0.95 2.41 9.33; N 2.48 3.42 8.74; Al 2.17 1.66 9.34; Al -3.06 0.19 9.33; Al 3.19 -1.29 9.31; Al -5.77 0.08 -8.10; Al -2.00 -2.75 9.38; N -4.81 -0.26 8.77; Al 1.12 -3.49 9.36; N -3.75 -3.19 8.79; N 4.57 -2.47 8.73; Al -0.01 2.10 -10.03; Ni -1.47 0.06 -10.16; Al -0.04 -1.97 -10.08; Ni 1.40 0.03 -10.29; Al -2.88 2.10 -10.01; Al -4.11 3.15 9.31; Al 2.85 2.10 -10.07; Al -2.89 -1.94 -10.09; Al 2.84 -1.96 -10.11; N 5.60 2.69 8.74; Al 5.27 0.93 9.34; Al -5.76 4.13 -8.19; Al -5.14 -2.01 9.35; Al 4.22 3.88 9.30; Ni -1.42 4.13 -10.08; Ni 4.23 0.08 -10.14; Ni -4.37 0.09 -10.09; Ni 1.47 4.10 -10.11; N 0.07 -0.59 11.19; N -0.94 2.37 11.24; N 2.19 1.63 11.25; N -3.07 0.17 11.23; N 3.20 -1.33 11.21; Al -5.77 2.09 -10.06; N -2.01 -2.77 11.29; Al -5.73 -1.93 -10.13; N 1.12 -3.50 11.26; Al 0.44 1.13 11.80; Ni -4.31 4.15 -10.25; Ni 4.30 4.14 -10.37; Al -1.67 -0.99 11.88; Al 1.45 -1.73 11.83; Al -2.71 1.94 11.73; N -4.11 3.11 11.20; Al 3.55 0.40 11.90; N 5.28 0.92 11.26; N -5.14 -2.04 11.26; N 4.21 3.85 11.19; Al -0.62 -3.99 11.93; Al 2.50 3.40 11.90; Al -4.80 -0.28 11.92; Al -3.76 -3.25 11.86; Al 4.56 -2.52 11.80; Al 5.60 2.70 11.80"}, "run_times": ["relaxations with the learned potential PET-MAD, which propose the guest's sites, 3 runs (128 to 196 atoms): 65 to 388 s each on 16 vCPUs (AMD EPYC).", "r²SCAN relaxation, 15 runs (128 to 196 atoms): 71 to 765 s each on 8 vCPUs (AMD EPYC, Intel Xeon).", "r²SCAN single point, with a search for lower electronic states, in the DFT code, 2 runs (128 atoms): 32 to 36 s each on one H200.", "r²SCAN single point, with a search for lower electronic states, in the DFT code, 9 runs (128 to 196 atoms): 427 to 1,510 s each on 16 vCPUs (AMD EPYC, AMD EPYC 9755, Intel Xeon, Intel Xeon 6975P-C).", "PBEsol stresses of the perfect crystal, for its lattice, in the DFT code (2 atoms): 5 s on 16 vCPUs (AMD EPYC).", "PBEsol single point, with a search for lower electronic states, in the DFT code (128 atoms): 128 s on 16 vCPUs (Intel Xeon 6975P-C).", "PBEsol single point, with a search for lower electronic states, in the DFT code (128 atoms): 19 s on one H200.", "RPBE stresses of the perfect crystal, for its lattice, in the DFT code (2 atoms): 7 s on 16 vCPUs (AMD EPYC).", "RPBE single point, with a search for lower electronic states, in the DFT code (128 atoms): 202 s on 16 vCPUs (AMD EPYC).", "RPBE single point, with a search for lower electronic states, in the DFT code, 6 runs (128 to 196 atoms): 23 to 105 s each on one H100.", "r²SCAN single point, with a search for lower electronic states, in the DFT code, 7 runs (128 to 432 atoms): 38 to 179 s each on one H100.", "PBEsol single point, with a search for lower electronic states, in the DFT code, 5 runs (196 atoms): 24 to 107 s each on one H100.", "r²SCAN relaxation, 4 runs (196 to 432 atoms): 21 to 44 s each on one H100.", "r²SCAN relaxation, 3 runs (196 atoms): 984 to 1,264 s each on 16 vCPUs (AMD EPYC 9755, Intel Xeon 6975P-C)."]}